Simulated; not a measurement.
{"formula": "NaPdIO6", "space_group": "P312", "property": "relaxed structure and formation energy", "method": {"name": "r²SCAN", "program": "dft", "known_error": "On oxides and halides in our tests, it missed measured formation enthalpies by 0.07 eV per atom and volumes by 1% on average. Its competing phases and elements may have used any of our builds. Put on one zero, their energies agreed within 0.13 meV per atom in nine of ten, but about one magnetic run in fifty ended in another state."}, "notes": ["A learned potential took the relaxation's first steps, and DFT finished it. No distortion of lower symmetry was looked for, except any that an order of spins or orbitals brings, so the crystal may be unstable against one.", "The values with spin–orbit coupling rest on a further run, with no atom moved. All the others leave it out.", "The hull is built from a list of measured and predicted phases of these elements, in the same method. Most of those were relaxed by a learned potential and then loosely by DFT, which in a few left the potential's cell as it was.", "In our tests the cohesive energies of 22 transition metals missed by 0.4 eV per atom on average, and a compound carries its elements' errors in proportion.", "The formation energy is relative to bcc Na, fcc Pd (ferromagnetic in r²SCAN, unlike the real metal; the moments lower that metal by about 10 meV per Pd atom), solid I₂ and O₂ molecules.", "Our list of phases has no other structure of this formula, so none was compared.", "In our tests on compounds of Rh, Ir, Pd, Pt or Au with oxygen or a halogen, the gap in r²SCAN was typically 30 to 50% narrower than HSE06's, which may itself be too wide."], "structure": {"cell": {"a": 5.129, "c": 5.129}, "sites": [["Na", "1a", 0, 0, 0], ["Pd", "1d", "1/3", "2/3", 0.5], ["I", "1f", "2/3", "1/3", 0.5], ["O", "6l", 0.3742, 0.0149, 0.7077]], "relaxed_in": "r²SCAN", "before_relaxation": {"source": "a calculated one from the Open Quantum Materials Database", "space_group": "P312", "cell": {"a": 5.158, "c": 4.954}, "sites": [["Na", "1a", 0, 0, 0], ["Pd", "1d", "1/3", "2/3", 0.5], ["I", "1f", "2/3", "1/3", 0.5], ["O", "6l", 0.3737, 0.0152, 0.7176]]}}, "values": {"formation_energy_eV_per_atom": -0.705, "energy_above_hull_meV_per_atom": 0, "cohesive_energy_eV_per_atom": 3.31, "band_gap_eV": 2.05, "gap_is_direct": false, "least_direct_gap_eV": 2.15, "density_g_per_cm3": 5.01, "volume_Å3_per_atom": 12.98, "magnetic_order": "none", "formation_energy_with_spin_orbit_eV_per_atom": -0.697, "band_gap_with_spin_orbit_eV": 2.01, "least_direct_gap_with_spin_orbit_eV": 2.1, "dimensions_of_bonding": 3, "is_polar": false, "nearest_neighbours_Å": {"I–O": 1.9, "Pd–O": 2.0, "Na–O": 2.41}, "neighbours": {"Na": "6 O at 2.41 Å [NaO₆ octahedron, angles 85 to 97°]", "Pd": "6 O at 2.00 Å [PdO₆ octahedron, angles 79 to 94°]", "I": "6 O at 1.90 Å [IO₆ octahedron, angles 84 to 94°]", "O": "1 I at 1.90 Å, 1 Pd at 2.00 Å (I–O–Pd 99°) and 1 Na at 2.41 Å"}, "shortest_distances_of_other_pairs_Å": {"Na–Pd": 3.92}, "lowest_mixture_of_other_formulas": [{"formula": "NaIO3", "space_group": "Pnma", "share_of_atoms": 0.556, "formation_energy_eV_per_atom": -0.956, "structure_is_from": "the Materials Project"}, {"formula": "PdO2", "space_group": "Pnnm", "share_of_atoms": 0.333, "formation_energy_eV_per_atom": -0.449, "structure_is_by_analogy": true}, {"formula": "O2", "space_group": "C2/m", "share_of_atoms": 0.111, "formation_energy_eV_per_atom": -0.028, "structure_is_from": "the Materials Project"}], "energy_above_that_mixture_meV_per_atom": -21}, "notes_on_the_results": {"notes": ["Through its 6 O, Na shares corners with 6 Pd and 6 I. Through its 6 O, Pd shares edges with 3 I, and corners with 6 Na. Through its 6 O, I shares edges with 3 Pd, and corners with 6 Na.", "The relaxed crystal is itself among the listed phases, one from OQMD.", "No moments survive from a start with parallel spins.", "The band gap is indirect, from a point near k = (0.33, 0.33, 0.02) to a point near k = (0.67, −0.33, 0.37). The least direct gap lies at a point near k = (0.67, −0.33, 0.23). Here k is in the reciprocal axes of the conventional cell."]}, "run_times": {"relaxation_and_ground_state": ["The learned potential PET-MAD, first guess at the structure, which DFT may not use (9 atoms): 13 s on 4 vCPUs (AMD EPYC).", "r²SCAN single point, 3 runs (9 atoms): from 6 s (4×4×4 k-mesh) to 22 s (375 k-points) on 4 vCPUs (Intel Xeon), summing to 40 s.", "r²SCAN relaxation (9 atoms, 96 k-points, 6 steps): 9 s on 4 vCPUs (Intel Xeon).", "r²SCAN single point with band energies, 3 runs (9 atoms, 96 k-points): from 9 s (bands at 67 k-points) to 18 s (bands at 45 k-points) on 4 vCPUs (Intel Xeon), summing to 39 s.", "r²SCAN+SOC single point with band energies (9 atoms, 4×4×4 k-mesh, bands at 12 k-points): 14 s on 4 vCPUs (Intel Xeon).", "Together these used 7.7 vCPU-minutes."]}}